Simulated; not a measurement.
{"formula": "Ba2Pd4CuSn3", "space_group": "P-4m2", "property": "Bader charges", "method": {"name": "r²SCAN, with Bader's analysis of the density", "program": "our DFT code", "known_error": "In our tests on over 100 crystals, our DFT code's and VASP's mean charges of an element differed by 0.01 e in the median, and by about 0.3 e at most, in perchlorates, where our DFT code's match a calculation with all the electrons."}, "notes": ["Sites are numbered by element in the order of the structure's list, and are given only where an element's atoms differ by 0.05 e or more.", "A Bader charge is not an oxidation state: in a salt it's usually smaller, and in an alloy it also counts how the atoms share the space.", "Our own script averages the atoms' charges, and gives any maximum of the density on a bond between two like atoms of a non-metal or metalloid to those atoms.", "Electrons between the atoms, as in an electride, count as an atom's unless the density has a maximum there.", "The values leave out spin–orbit coupling."], "values": {"mean_charges_e": {"Ba": 1.28, "Pd": -0.77, "Cu": -0.03, "Sn": 0.18}, "charges_of_unlike_sites_e": {"Pd1": -0.71, "Pd2": -0.71, "Pd3": -0.84}, "mean_basin_volumes_Å3": {"Ba": 25.9, "Pd": 23.7, "Cu": 17.3, "Sn": 23.7}}, "structure": {"cell": {"a": 4.659, "c": 10.83}, "sites": [["Ba", "2g", 0, 0.5, 0.2567], ["Pd", "1a", 0, 0, 0], ["Pd", "1b", 0.5, 0.5, 0], ["Pd", "2g", 0, 0.5, 0.6229], ["Cu", "1c", 0.5, 0.5, 0.5], ["Sn", "1d", 0, 0, 0.5], ["Sn", "2g", 0, 0.5, 0.8775]], "relaxed_in": "r²SCAN", "starting_structure": "a calculated one from the Alexandria database"}, "ground_state": {"method": "r²SCAN", "program": "our DFT code", "energy_above_hull_meV_per_atom": 59, "magnetic_order": "none"}, "run_times": {"this_property": ["Our DFT code, r²SCAN single point with Bader charges (10 atoms, 384 k-points): 67 s on 4 vCPUs (AMD EPYC)."]}}